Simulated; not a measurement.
{"formula": "Sc2Rh4GaSn", "space_group": "R-3m", "property": "optical response and colour of a metal", "method": {"name": "r²SCAN", "program": "dft", "known_error": "In our tests on 21 metals, its reflectance near 633 nm missed the measured one by 4 percentage points in the median, but by 19 to 28 in copper, TiN and AuAl₂, and in an earlier test by 38 in VN."}, "notes": ["The spectrum is that of independent particles, without local fields or spin–orbit coupling. The free electrons' damping isn't calculated, but taken as 0.1 eV. The transitions between bands are smeared by 0.1 eV, and their lifetimes, which would smooth peaks and dips, are left out.", "A reflectance is a flat surface's at normal incidence, and the colour is that of its mirror reflection in daylight. They and ε are means over polarisations. The film is free-standing and has that mean ε, and the sunlight is AM1.5G. The sphere is far smaller than the wavelength, and a value for a range is a mean over photon energy. The dip is the lowest clear local minimum from 390 to 750 nm, and its place is only rough.", "These are the figures of the magnetic order that is given, and can change much with that order. The plasma energy and colour can be far off if the moments are false.", "The lowest plasmon is taken as the first energy at which ε₁ rises through zero with an ε₂ under 2, or under 5 if that zero is sharp. The strongest peak of energy loss can lie far higher. Over 8 eV ε₁ often grazes zero, so the plasmon can be many eV wide, and another zero could have counted. Its energy hasn't been tested against measurement."], "caution": "The crystal's structure or ground state is in some doubt; see the notes after the results.", "structure": {"cell": {"a": 4.452, "c": 21.837}, "sites": [["Sc", "6c", 0, 0, 0.2523], ["Rh", "6c", 0, 0, 0.1226], ["Rh", "6c", 0, 0, 0.3732], ["Ga", "3a", 0, 0, 0], ["Sn", "3b", 0, 0, 0.5]], "relaxed_in": "r²SCAN", "starting_structure": "a calculated one from the Alexandria database"}, "values": {"unscreened_plasma_energy_of_free_electrons_eV": 3.92, "polarisation_of_plasmon_and_onset": "none, as they are those of the mean ε", "lowest_plasmon_eV": 14.32, "interband_onset_eV": null, "reflectance_percent": {"450 nm": 43, "550 nm": 41, "633 nm": 51, "650 nm": 52}, "permittivity_at_633_nm": {"ε1": 0.3, "ε2": 17}, "dip_in_reflectance": {"wavelength_nm": 510, "reflectance_percent": 39}, "interband_ε2": {"0.5 eV": 13, "0.75 eV": 11, "1 eV": 14, "1.25 eV": 19, "1.5 eV": 25, "2 eV": 16, "3 eV": 15, "5 eV": 14}, "colour_CIELAB": {"L*": 71, "a*": 8, "b*": 0, "C*": 8}, "sunlight_absorbed_by_an_opaque_piece_percent": 51, "daylight_through_a_10_nm_film_percent": 33, "width_of_hyperbolic_range_eV": 0.0, "absorption_of_a_small_sphere_in_water_um2_per_um3": {"400 to 700 nm": 13, "700 to 1350 nm": 4.7}, "mean_interband_ε2_from_800_to_2500_nm": 16}, "ground_state": {"method": "r²SCAN", "program": "dft", "energy_above_hull_meV_per_atom": 26, "magnetic_order": "ferromagnetic", "kind_of_order_is_decided_in_this_method": false}, "notes_on_the_results": {"notes": ["The free electrons' plasma energy is 3.92 eV (3.9 across c and 4.0 along c). The mean ε₁ first rises through zero at 0.82 eV, but with an ε₂ of 15 that is too damped to count as a plasmon. The lowest zero that is sharp, or has little loss, is the plasmon at 14.32 eV.", "Up to 8 eV, the mean ε₂ of the transitions between bands has local peaks of 27 at 1.6 eV and 16 at 4.8 eV. It is already over 1 at 0.3 eV, the lowest energy that is looked at, so no onset is given. A clear window, in which it stays under 1 just above the plasmon, is looked for only where the plasmon lies under 5 eV.", "The absorption of a small sphere of it in water has no strong, clear peak between 0.5 and 5 eV, but rises to 37 μm² per μm³ by 5 eV. The sphere's plasmon needs ε₁ near −3.5 and a small ε₂.", "The remaining notes are on the crystal's structure and ground state.", "DFT often gives a metal weak moments that the real one lacks, so this one's may not be real."]}, "run_times": {"this_property": ["r²SCAN single point with independent-particle optics (8 atoms, 864 k-points, 130 bands, k·p interpolation between the k-points, spin-polarised): 63 s on 16 vCPUs (AMD EPYC)."]}}